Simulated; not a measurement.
{"material": "amorphous In₀.₇Lu₀.₃O₀.₉₁N₀.₃₉ on GaN", "family": "amorphous insulators on GaN and silicon carbide", "design": {"channel": "GaN", "host": "In", "guest": "Lu", "share": 0.3, "nitrogen": 0.3}, "what": "one cell of amorphous In₀.₇Lu₀.₃O₀.₉₁N₀.₃₉", "formula": "In35Lu15N20O45", "method": "Quenched from the melt with the learned potential PET-MAD, which also gave the vibrations, and relaxed with its cell in r²SCAN (our DFT code). The gap with vibrations is from one snapshot, so its difference from the gap at rest is noisy. A gap is at Γ. It passes over one filled level for every 20 anions, and up to as many empty ones that are spread over fewer than ten atoms. The optical permittivity is from r²SCAN in VASP.", "check_against_measurements": {"summary": "Barriers for holes were compared with 18 photoemission values from three groups, mostly of simple oxides on GaN. A change of insulator within one group's values was 0.63 eV off, against 1.03 eV for predicting no change, but among the metal oxides alone it was hardly better than predicting no change. Barriers for electrons failed the same check (1.6 eV off, no better than no change), and oxynitrides, the interface's own dipole and the other properties are unchecked.", "properties": {"barrier for holes": {"bar": "missed, with an error in a change of 0.63 eV, where 0.5 was allowed and predicting no change gives 1.03", "least_change_taken_as_resolved": "0.65 eV"}}, "failed": {"barrier for electrons": "an error in a change of 1.63 eV, against a bar of 0.50 and 1.60 for predicting no change"}}, "known_limit": "Against 12 measured cases on GaN and SiC, ten of this method's conduction edges were within about 0.8 eV, as often high as low. MgO's was about 3 eV too low, and that of an oxide of Al and Ti 1.5 eV too high. So a change in the barrier for electrons between insulators was no better than predicting none.", "caveats": ["By our own rule, a cell is partly crystallised if its cations' strongest Bragg peak is over half a perfect crystal's. Glassy ones have 0.15 to 0.4 of it, and some lie between.", "The hybrid's gaps of these glasses can miss those of real films by about 2 eV either way. Silica's is 9.9 eV against a measured 8.9 (Afanas'ev and Stesmans, 2000), and MgO's barriers on GaN are 2.3 eV for holes and 0.1 for electrons, against a measured 1.2 and 2.8 (Supardan and colleagues, 2019)."], "quench_ps": 14.4, "partly_crystallised": false, "density_g_cm3": 7.47, "optical_permittivity_zz": 5.18, "gap_ev": {"r2scan": 0.982, "hse06": 1.717, "dielectric_dependent_pbe0": 2.002, "dielectric_dependent_pbe0_with_vibrations": 1.975}, "cations": {"In": {"anions_around": 4.743, "median_bond_angstrom": 2.171}, "Lu": {"anions_around": 5.8, "median_bond_angstrom": 2.231}}, "largest_force_left_ev_angstrom": 0.019, "structure_from_learned_potential": {"lattice_angstrom": [[11.921, 0.0, 0.0], [0.0, 11.921, 0.0], [0.0, 0.0, 11.921]], "sites_fractional": [["N", 0.5617, 0.5608, 0.6915], ["In", 0.3346, 0.574, 0.8292], ["Lu", 0.1002, 0.5834, 0.0045], ["O", 0.3554, 0.0361, 0.5061], ["Lu", 0.2412, 0.6865, 0.2237], ["N", 0.8925, 0.881, 0.5328], ["Lu", 0.9653, 0.0961, 0.3226], ["In", 0.0401, 0.3135, 0.0084], ["O", 0.5998, 0.952, 0.4148], ["N", 0.2239, 0.229, 0.636], ["N", 0.3594, 0.7279, 0.7459], ["O", 0.8228, 0.7496, 0.0979], ["O", 0.3115, 0.5442, 0.5452], ["O", 0.8469, 0.5491, 0.2338], ["N", 0.1463, 0.914, 0.5679], ["In", 0.4579, 0.5616, 0.0909], ["Lu", 0.284, 0.8813, 0.4316], ["O", 0.4843, 0.1834, 0.6251], ["O", 0.1518, 0.0838, 0.3417], ["Lu", 0.2496, 0.1388, 0.1998], ["In", 0.075, 0.9019, 0.1439], ["In", 0.816, 0.7224, 0.5442], ["In", 0.6482, 0.7754, 0.0532], ["Lu", 0.4124, 0.8969, 0.1381], ["In", 0.6189, 0.4193, 0.5961], ["O", 0.187, 0.732, 0.3965], ["In", 0.3386, 0.3704, 0.6095], ["In", 0.9891, 0.9337, 0.6676], ["In", 0.7577, 0.2556, 0.1025], ["Lu", 0.4427, 0.1911, 0.4504], ["N", 0.7402, 0.4918, 0.9152], ["O", 0.4409, 0.4426, 0.2199], ["O", 0.4241, 0.1701, 0.8655], ["O", 0.2449, 0.5376, 0.0966], ["N", 0.6931, 0.0594, 0.8571], ["In", 0.8999, 0.453, 0.5526], ["O", 0.6751, 0.8455, 0.6092], ["O", 0.9725, 0.9502, 0.9873], ["O", 0.2849, 0.4115, 0.7703], ["In", 0.663, 0.902, 0.7789], ["N", 0.43, 0.4735, 0.9416], ["In", 0.6248, 0.1599, 0.7226], ["N", 0.9658, 0.9078, 0.2803], ["O", 0.94, 0.6362, 0.9314], ["In", 0.7557, 0.9808, 0.4981], ["N", 0.8458, 0.5961, 0.6638], ["N", 0.8772, 0.2489, 0.9714], ["O", 0.6302, 0.6107, 0.1234], ["In", 0.0388, 0.8429, 0.433], ["In", 0.2587, 0.3947, 0.2], ["In", 0.4054, 0.4937, 0.3921], ["In", 0.6323, 0.0309, 0.2573], ["N", 0.9769, 0.0719, 0.7736], ["O", 0.3332, 0.2707, 0.0928], ["O", 0.0812, 0.5153, 0.6324], ["In", 0.504, 0.9232, 0.5659], ["O", 0.0108, 0.793, 0.7728], ["In", 0.7065, 0.6159, 0.7816], ["In", 0.8577, 0.0815, 0.9097], ["O", 0.28, 0.8789, 0.2528], ["O", 0.162, 0.2241, 0.9114], ["Lu", 0.6821, 0.5188, 0.3008], ["Lu", 0.1246, 0.0481, 0.9055], ["N", 0.4734, 0.3695, 0.4966], ["O", 0.394, 0.7181, 0.1298], ["In", 0.9702, 0.4065, 0.2563], ["In", 0.1936, 0.8056, 0.7379], ["O", 0.0935, 0.725, 0.129], ["O", 0.8813, 0.2538, 0.2524], ["O", 0.0609, 0.4392, 0.878], ["O", 0.5823, 0.8603, 0.2041], ["O", 0.6717, 0.3545, 0.222], ["Lu", 0.1335, 0.5714, 0.4673], ["O", 0.9847, 0.1268, 0.4953], ["In", 0.7372, 0.2586, 0.3763], ["O", 0.1845, 0.019, 0.0764], ["In", 0.5836, 0.4036, 0.8895], ["O", 0.5382, 0.6001, 0.3665], ["O", 0.7827, 0.0828, 0.3528], ["Lu", 0.553, 0.0927, 0.9814], ["O", 0.742, 0.1291, 0.5899], ["O", 0.9854, 0.4645, 0.0919], ["O", 0.4536, 0.0757, 0.1535], ["Lu", 0.3548, 0.0971, 0.7142], ["N", 0.434, 0.787, 0.4799], ["In", 0.5705, 0.7716, 0.3627], ["O", 0.6962, 0.0875, 0.1069], ["N", 0.935, 0.3366, 0.6872], ["In", 0.163, 0.1071, 0.5184], ["N", 0.2521, 0.9598, 0.8146], ["In", 0.0033, 0.6053, 0.7628], ["O", 0.3429, 0.2505, 0.3122], ["O", 0.2406, 0.5215, 0.3234], ["O", 0.9706, 0.6743, 0.4277], ["O", 0.0201, 0.436, 0.4164], ["O", 0.1682, 0.6469, 0.8484], ["In", 0.9044, 0.1733, 0.6426], ["In", 0.4068, 0.8711, 0.8413], ["In", 0.8301, 0.3624, 0.8289], ["In", 0.1114, 0.3514, 0.7279], ["O", 0.5099, 0.9, 0.9824], ["In", 0.8203, 0.5635, 0.0539], ["N", 0.7201, 0.7715, 0.8816], ["N", 0.5037, 0.9746, 0.7314], ["Lu", 0.8843, 0.7277, 0.2702], ["O", 0.5762, 0.1839, 0.3355], ["O", 0.5854, 0.2708, 0.0215], ["Lu", 0.4963, 0.2716, 0.1891], ["Lu", 0.3273, 0.3045, 0.9214], ["In", 0.4466, 0.6591, 0.6031], ["O", 0.1146, 0.2884, 0.1783], ["N", 0.6663, 0.3286, 0.7493], ["In", 0.8949, 0.8023, 0.9306], ["N", 0.7448, 0.4151, 0.4609], ["O", 0.7391, 0.7149, 0.3763]]}, "structure_after_r2scan": {"lattice_angstrom": [[12.069, 0.169, -0.216], [0.169, 11.891, 0.184], [-0.216, 0.184, 11.847]], "sites_fractional": [["N", 0.568, 0.567, 0.6868], ["In", 0.3203, 0.5685, 0.8323], ["Lu", 0.0997, 0.5849, 0.008], ["O", 0.3446, 0.0408, 0.502], ["Lu", 0.2455, 0.692, 0.2221], ["N", 0.8912, 0.8868, 0.5275], ["Lu", 0.9601, 0.0896, 0.324], ["In", 0.0416, 0.313, 0.0096], ["O", 0.5942, 0.959, 0.4137], ["N", 0.2262, 0.2278, 0.6381], ["N", 0.3486, 0.7211, 0.7487], ["O", 0.8237, 0.7442, 0.0988], ["O", 0.3145, 0.5458, 0.5453], ["O", 0.844, 0.5468, 0.2375], ["N", 0.1435, 0.912, 0.5714], ["In", 0.4523, 0.5601, 0.0896], ["Lu", 0.2791, 0.8862, 0.4254], ["O", 0.5039, 0.1349, 0.614], ["O", 0.1479, 0.0734, 0.3443], ["Lu", 0.237, 0.1397, 0.2045], ["In", 0.0623, 0.9032, 0.1401], ["In", 0.8159, 0.7321, 0.5518], ["In", 0.6498, 0.7707, 0.055], ["Lu", 0.4248, 0.8953, 0.1428], ["In", 0.6229, 0.4292, 0.5904], ["O", 0.1856, 0.7358, 0.3924], ["In", 0.3326, 0.3704, 0.6091], ["In", 0.986, 0.9401, 0.6639], ["In", 0.7613, 0.2532, 0.1007], ["Lu", 0.4464, 0.1898, 0.4472], ["N", 0.7412, 0.4886, 0.9181], ["O", 0.4454, 0.44, 0.2254], ["O", 0.4274, 0.1678, 0.8618], ["O", 0.2514, 0.5392, 0.0972], ["N", 0.6944, 0.0584, 0.8503], ["In", 0.9018, 0.4633, 0.5488], ["O", 0.6776, 0.858, 0.6107], ["O", 0.967, 0.9458, 0.9811], ["O", 0.2815, 0.4095, 0.7696], ["In", 0.654, 0.9009, 0.7821], ["N", 0.4292, 0.4679, 0.9422], ["In", 0.6391, 0.169, 0.7136], ["N", 0.9613, 0.903, 0.2781], ["O", 0.938, 0.6341, 0.9297], ["In", 0.7499, 0.988, 0.5006], ["N", 0.8459, 0.5968, 0.6659], ["N", 0.8807, 0.2464, 0.972], ["O", 0.6237, 0.607, 0.121], ["In", 0.0374, 0.8407, 0.4356], ["In", 0.2626, 0.3936, 0.2049], ["In", 0.4109, 0.4944, 0.3966], ["In", 0.633, 0.032, 0.2538], ["N", 0.9753, 0.076, 0.7706], ["O", 0.3305, 0.2696, 0.0937], ["O", 0.0839, 0.5197, 0.6332], ["In", 0.501, 0.9347, 0.5654], ["O", 0.0048, 0.7951, 0.7711], ["In", 0.7094, 0.6181, 0.782], ["In", 0.8581, 0.0824, 0.9052], ["O", 0.2871, 0.884, 0.2468], ["O", 0.1609, 0.2271, 0.9038], ["Lu", 0.6774, 0.5156, 0.2905], ["Lu", 0.1214, 0.0509, 0.9016], ["N", 0.4731, 0.3618, 0.509], ["O", 0.3936, 0.7197, 0.1261], ["In", 0.9707, 0.4026, 0.2604], ["In", 0.1883, 0.8102, 0.7372], ["O", 0.1022, 0.7314, 0.1195], ["O", 0.884, 0.2524, 0.2534], ["O", 0.0651, 0.4416, 0.8822], ["O", 0.5916, 0.8542, 0.2097], ["O", 0.6738, 0.3514, 0.2158], ["Lu", 0.1355, 0.5714, 0.4666], ["O", 0.9893, 0.13, 0.4949], ["In", 0.7377, 0.2573, 0.3797], ["O", 0.1572, 0.0349, 0.081], ["In", 0.5836, 0.4088, 0.887], ["O", 0.541, 0.5987, 0.3694], ["O", 0.7814, 0.0824, 0.3503], ["Lu", 0.5606, 0.0896, 0.9767], ["O", 0.7494, 0.1462, 0.5762], ["O", 0.987, 0.465, 0.0957], ["O", 0.471, 0.0743, 0.1494], ["Lu", 0.36, 0.0859, 0.7195], ["N", 0.4336, 0.7946, 0.4802], ["In", 0.5707, 0.7721, 0.3741], ["O", 0.705, 0.0846, 0.1048], ["N", 0.9374, 0.3445, 0.6892], ["In", 0.1665, 0.1071, 0.5201], ["N", 0.2513, 0.9571, 0.824], ["In", 0.0044, 0.6066, 0.7625], ["O", 0.3357, 0.2497, 0.3136], ["O", 0.2444, 0.5226, 0.3242], ["O", 0.9726, 0.6728, 0.4334], ["O", 0.0237, 0.4355, 0.4197], ["O", 0.1626, 0.6488, 0.8519], ["In", 0.9104, 0.185, 0.6354], ["In", 0.4016, 0.8532, 0.8524], ["In", 0.8311, 0.3651, 0.8272], ["In", 0.1124, 0.3489, 0.7343], ["O", 0.5148, 0.895, 0.9856], ["In", 0.826, 0.561, 0.0539], ["N", 0.7191, 0.768, 0.8835], ["N", 0.4894, 0.9479, 0.7391], ["Lu", 0.8756, 0.727, 0.2785], ["O", 0.5769, 0.1889, 0.3338], ["O", 0.5856, 0.2682, 0.0165], ["Lu", 0.4992, 0.2711, 0.1807], ["Lu", 0.3289, 0.2993, 0.9204], ["In", 0.4399, 0.6656, 0.6086], ["O", 0.1176, 0.2882, 0.18], ["N", 0.6665, 0.3348, 0.7486], ["In", 0.891, 0.8004, 0.927], ["N", 0.746, 0.416, 0.4585], ["O", 0.738, 0.7186, 0.3846]]}, "run_times": ["r²SCAN and HSE06 on the channel's crystal in our DFT code (4 atoms): 11 s on 16 vCPUs (Intel Xeon).", "melt, quench and vibrations of the glass with PET-MAD, 6 runs (115 atoms): 1,849 to 3,394 s each on 4 vCPUs (AMD EPYC).", "r²SCAN relaxation of the glass in our DFT code, 6 runs (115 atoms): 380 to 664 s each on 16 vCPUs (AMD EPYC, Intel Xeon).", "levels of the glass in our DFT code, once with HSE06 and twice with dielectric-dependent PBE0, 6 runs (115 atoms): 629 to 1,023 s each on 16 vCPUs (AMD EPYC, Intel Xeon).", "melt and quench of the insulator on the channel with PET-MAD, 10 runs (298 atoms): 727 to 1,583 s each on 16 vCPUs (AMD EPYC, Intel Xeon).", "r²SCAN relaxation of the stack in our DFT code, 10 runs (388 atoms): 654 to 1,577 s each on 16 vCPUs (AMD EPYC, Intel Xeon)."]}